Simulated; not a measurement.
{"material": "amorphous Si₆₁B₃₉ oxynitride with 32% N", "nominal_atomic_percent": {"B": 15.26, "N": 19.48, "O": 41.4, "Si": 23.87}, "how_its_cells_were_made": "The learned potential PET-MAD-S 1.6 cooled 6 melts of about 98 atoms (starting temperature 3800 to 4500 K) at 110 to 120 K/ps, with its pressure corrected to DFT's, to 45% of their starting temperature, and then to 300 K in a few ps. VASP, in r²SCAN+rVV10 without spin, then relaxed each glass's atoms and volume at 0 K. Springs kept the hot anions from pairing. So fast a quench leaves more disorder than a real glass has, and the composition may really crystallise or unmix.", "caution": "Some of these results are doubtful; see the notes after them.", "cell": "Number 5 of 6. One cell's values scatter about the glass's.", "atoms_in_the_cell": {"B": 15, "N": 19, "O": 40, "Si": 23}, "structure": {"method": "A learned potential's quench, last relaxed in r²SCAN+rVV10 by our DFT code.", "cubic_cell_side_angstrom": 10.589, "positions_angstrom": {"B": [[10.04, 10.39, 1.78], [6.28, 7.04, 9.63], [6.56, 8.38, 4.86], [4.14, 10.2, 9.43], [7.32, 5.83, 0.74], [1.91, 4.55, 5.58], [0.67, 2.95, 2.9], [3.78, 0.95, 7.03], [9.76, 3.07, 9.38], [4.21, 5.01, 5.64], [0.91, 4.28, 10.54], [8.0, 1.2, 1.46], [3.95, 9.34, 2.98], [2.17, 7.69, 7.45], [0.59, 4.4, 8.04]], "N": [[1.78, 4.67, 6.99], [9.18, 10.08, 6.05], [9.75, 8.13, 4.72], [3.21, 4.22, 4.96], [3.03, 9.34, 9.95], [7.19, 7.89, 3.62], [10.05, 3.51, 2.86], [0.55, 9.64, 1.07], [5.33, 0.04, 10.19], [5.29, 7.8, 9.41], [3.0, 6.91, 8.27], [1.38, 4.75, 9.32], [5.99, 2.42, 8.33], [10.27, 3.51, 0.06], [4.33, 0.17, 8.11], [0.06, 2.92, 8.2], [1.92, 2.53, 3.11], [10.05, 5.49, 7.92], [5.01, 9.01, 2.07]], "O": [[8.36, 6.53, 6.06], [4.03, 4.37, 8.78], [1.3, 0.89, 9.68], [3.34, 6.62, 0.3], [9.23, 4.13, 5.58], [2.72, 8.52, 6.31], [3.61, 0.06, 3.23], [10.48, 7.39, 10.08], [9.04, 8.06, 7.88], [9.83, 10.42, 3.15], [3.44, 0.37, 5.82], [7.55, 4.44, 7.49], [6.82, 0.6, 1.74], [3.66, 2.3, 7.11], [8.41, 2.81, 9.35], [1.57, 4.6, 1.1], [7.1, 8.74, 0.91], [1.29, 7.07, 1.77], [1.36, 0.41, 7.21], [4.23, 2.66, 2.7], [5.09, 4.45, 6.49], [8.31, 5.03, 1.14], [6.38, 6.33, 1.61], [5.22, 8.72, 4.93], [2.69, 0.88, 1.06], [1.11, 10.09, 4.77], [7.17, 8.59, 6.02], [0.92, 4.79, 4.62], [4.15, 6.4, 5.49], [3.2, 8.34, 3.67], [8.0, 2.55, 1.51], [9.15, 5.8, 3.53], [3.33, 5.27, 2.58], [7.25, 6.21, 9.98], [9.4, 7.81, 1.97], [0.87, 7.88, 7.59], [8.18, 1.93, 6.83], [7.19, 10.56, 8.11], [9.68, 0.46, 8.48], [9.15, 0.54, 1.05]], "Si": [[2.68, 5.2, 8.37], [10.23, 7.12, 8.47], [3.16, 1.41, 2.49], [0.49, 1.25, 8.33], [3.86, 7.91, 5.08], [7.58, 2.92, 7.96], [5.88, 0.72, 8.67], [8.75, 8.2, 6.24], [8.56, 0.41, 7.29], [4.72, 3.38, 7.7], [3.65, 7.69, 9.69], [8.8, 5.2, 6.78], [2.05, 10.19, 6.03], [9.94, 4.62, 4.24], [6.02, 9.99, 1.0], [10.08, 9.79, 4.65], [6.36, 7.89, 2.12], [1.84, 10.39, 0.15], [9.14, 3.67, 1.33], [3.22, 3.82, 3.33], [8.89, 7.4, 3.49], [0.13, 7.95, 1.02], [2.41, 5.95, 1.42]]}}, "density": {"method": "The volume that VASP's r²SCAN+rVV10 gave after the learned potential's quench.", "known_error": "It was 4% from the measured density (root mean square) in 45 oxide glasses and dense films.", "g_per_cm3": 2.4}, "thermal_conductivity": {"method": "Calculated by the harmonic theory of Allen and Feldman, in r²SCAN+rVV10 without spin, by our plane-wave PAW DFT code. That relaxed the cell's atoms again at its volume, to 0.003 eV/Å, and found its force constants by perturbation theory, at 500 eV and Γ. They were interpolated to 4×4×4 wavevectors, with the long-ranged forces of the Born charges. A mode's diffusivity sums its couplings to the others by the heat flux, and we gave that sum's delta function a Gaussian's standard deviation of 1.9 meV, which is four spacings of the lower half of the modes. The modes have Bose–Einstein statistics, and the structure is frozen at every temperature. Anharmonicity, the long free paths of sound waves, any electrons' heat and a film's interfaces are left out.", "known_error": "It usually reads low, and it failed its check on films. For about 55 bulk oxide glasses at room temperature, it gave a median 0.8 of the measured value, and 0.65 to 1.1 for eight in ten. About a quarter of those were measured as diffusivities, which we multiplied by our own heat capacities. For 19 oxide and nitride films the median was 0.8 too, but that range was 0.5 to 1.6, and it predicted the changes between one laboratory's films no better than assuming none. In–Zn and In–Ga–Zn oxides read 0.45 to 0.75, and no oxide of Hf or Zr could be checked. Other temperatures are nearly unchecked, and the cold values can be much lower still, as Si₃N₄'s was at 100 K.", "at_300_k_w_per_m_k": 0.879, "along_x_y_and_z_at_300_k_w_per_m_k": [0.807, 0.944, 0.885], "by_temperature_w_per_m_k": {"100 K": 0.379, "150 K": 0.559, "200 K": 0.695, "250 K": 0.798, "300 K": 0.879, "400 K": 0.993, "500 K": 1.07, "600 K": 1.12}}, "dielectric_response": {"method": "Perturbation theory in r²SCAN+rVV10 by our DFT code, on a shifted 2×2×2 mesh, with the ions' part from the harmonic modes at Γ. One soft mode can dominate that part in a cell.", "known_error": "These weren't themselves checked against measurements. In 356 oxide cells both constants were a median 2% above those of a method in VASP, whose static constant erred by about 25% against measured oxides. That one was 1.6 to 1.8 times too high for five of nine films with much La or Zr, and only 0.4 to 0.6 of the four highest measured constants, those of Nb₂O₅, SrTa₂O₆, LaLuO₃ and a bismuth borate.", "electronic_dielectric_constant": 2.71, "static_dielectric_constant": 4.92, "mean_born_charges_e": {"B": 2.14, "N": -2.02, "O": -1.72, "Si": 3.26}}, "notes_on_the_results": {"caution": ["In this cell, as last relaxed in r²SCAN+rVV10 by our DFT code, boron has only two neighbours within 2 Å at 2 of 15 sites. The learned potential's fast quench often leaves such atoms, which a real glass needn't have. In r²SCAN+rVV10, cells with them typically have a harmonic mode at 1,800 to 2,100 cm⁻¹, which cells without them lack."]}, "run_times": ["r²SCAN+rVV10 relaxation, perturbation theory with a field and Allen–Feldman sums in our DFT code (97 atoms): 334 s on 16 vCPUs (AMD EPYC)."]}